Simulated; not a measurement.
{"formula": "Y8As3Se4", "space_group": "C2/m", "property": "Bader charges", "method": {"name": "r²SCAN+rVV10, with Bader's analysis of the density", "program": "our DFT code", "known_error": "In our tests on over 100 crystals, our DFT code's and VASP's mean charges of an element differed by 0.01 e in the median, and by about 0.3 e at most, in perchlorates, where our DFT code's match a calculation with all the electrons."}, "notes": ["Sites are numbered by element in the order of the structure's list, and are given only where an element's atoms differ by 0.05 e or more.", "A Bader charge is not an oxidation state: in a salt it's usually smaller, and in an alloy it also counts how the atoms share the space.", "Our own script averages the atoms' charges, and gives any maximum of the density on a bond between two like atoms of a non-metal or metalloid to those atoms.", "Electrons between the atoms, as in an electride, count as an atom's unless the density has a maximum there."], "structure": {"cell": {"a": 11.431, "b": 11.454, "c": 8.083, "beta": 134.81}, "sites": [["Y", "4g", 0, 0.2458, 0], ["Y", "4h", 0, 0.2486, 0.5], ["Y", "4i", 0.2431, 0, 0.4944], ["Y", "4i", 0.2468, 0, 0.0001], ["As", "2a", 0, 0, 0], ["As", "4f", 0.25, 0.25, 0.5], ["Se", "2b", 0, 0.5, 0], ["Se", "2d", 0, 0.5, 0.5], ["Se", "4e", 0.25, 0.25, 0]], "relaxed_in": "r²SCAN+rVV10", "starting_structure": "a calculated one from the Alexandria database"}, "values": {"mean_charges_e": {"Y": 1.58, "As": -2.04, "Se": -1.64}, "charges_of_unlike_sites_e": {"Y1": 1.77, "Y2": 1.53, "Y3": 1.58, "Y4": 1.45, "Se1": -1.63, "Se2": -1.58, "Se3": -1.67}, "mean_basin_volumes_Å3": {"Y": 18.5, "As": 33.8, "Se": 31.5}}, "ground_state": {"method": "r²SCAN+rVV10", "program": "our DFT code", "energy_above_hull_meV_per_atom": 33, "magnetic_order": "none"}, "run_times": {"this_property": ["Our DFT code, r²SCAN+rVV10 single point with Bader charges (15 atoms, 6×6×6 k-mesh): 31 s on 16 vCPUs (AMD EPYC)."]}}